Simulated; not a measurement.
{"formula": "LaGe", "space_group": "Pnma", "property": "barrier to an atom's migration", "of": {"atom": "Ge", "mechanism": "interstitial", "path": "the easiest that leads in all three directions"}, "method": {"name": "r²SCAN in a supercell, on paths from nudged elastic bands in the learned potential PET-OMat", "program": "The DFT code, with UPET 0.3.1 and ASE 3.30 for the paths", "known_error": ""}, "notes": ["The barrier is the least energy, above the lowest form of one isolated interstitial, at which the hops that were found join into one network in three directions. The energy to make the interstitial, its binding to other defects, and zero-point motion are left out.", "The supercell has 48 atoms and repeats every 10.5 Å, with the crystal's lattice held. The interstitial is neutral, since the crystal is a metal.", "The potential's own figures and the hops' lengths come from structures that the learned potential PET-OMat relaxed and DFT didn't. The potential was trained on PBE.", "The limiting hop is that of DFT's path, and needn't be the one that sets the potential's own barrier.", "PET-OMat takes no spins as input, and learned mostly from parallel ones.", "The search follows a limited number of forms and hops, and can miss a lower path.", "Fixed settings of the search for hops, unless a run says otherwise: BFGS relaxes the defect's forms to 0.015 eV/Å or for 150 steps, whichever comes first. Each hop is first relaxed halfway along, in up to 5 of the roomiest ways past the atoms in between. Only hops that may bear on a barrier, and a few more, get a band, by one of those ways. Another way gets one only if its middle lies below that band's top, so a lower way can be missed. A band starts with 5 to 9 images between its ends, and has springs of 1 eV/Å² and the improved tangent. FIRE moves it to 0.3 eV/Å or for 25 steps, and then, with its top image climbing and looser limits for the others, to 0.04 eV/Å or for 80 steps. A band that passes a resting place is split there. A top image that hasn't settled is then moved on its own, by BFGS. A hop is given up if its ends relax to other places, if over 0.12 eV/Å is left on its top image, or if an atom jumps over 2.2 Å between images. In a larger cell BFGS relaxes each form and saddle to 0.01 eV/Å or for 110 steps, with a saddle kept from moving along its unstable mode, or along its band if none is found. It counts as lost there if its fastest atom's distance to one of its 4 nearest neighbours changes by over 0.3 Å. Any band still running 120 minutes into the search is stopped, and so is any relaxation at 180 minutes.", "Fixed settings of the denser bands in PET-OMat: up to 12 hops that still have no saddle, and may decide the easiest path or the barrier that was asked for, get such bands from two starts, and keep the lower. Those have 7 to 35 images between their ends, whatever number the run has set, and springs of 5 eV/Å². FIRE moves them whole for up to 250 steps, and only then do their top images climb, by BFGS. They are given up 220 minutes into the search, and in this potential the search's other two limits on time are 180 minutes longer than usual.", "Fixed settings of DFT's correction of a hop: it takes up to 10 quasi-Newton steps, which start from the potential's force constants and move no atom over 0.2 Å. They end once the next is predicted to change the energy by under 0.02 eV, or 0.06 after the last that is allowed, and that change is added. A saddle whose first forces reach 0.15 eV/Å (rms) is also tested by a step off it, if any step is left.", "The remaining notes are on the crystal's structure and ground state.", "A real form can lie above another if it is made at high pressure or temperature. DFT can also misrank two forms, as r²SCAN puts rutile above anatase, and hcp Co above bcc."], "caution": "Some of these results are doubtful; see the notes after them.", "values": {"barrier_in_all_three_directions_eV": 1.02, "hops_calculated_in_DFT": [{"between": "form C and form D", "atoms_move_by_Å": [2.32, 0.98], "saddle_above_the_lowest_form_eV": 1.02}, {"between": "form A and form C", "atoms_move_by_Å": [2.93, 0.86], "saddle_above_the_lowest_form_eV": 1.14}], "neighbours_of_the_atom_that_moves_farthest": {"at_the_limiting_saddle": "1 Ge at 2.32 Å and 3 La at 2.66 to 3.01 Å", "nearest_other_atom_there": "Ge at 2.95 Å"}, "by_the_learned_potential_alone": {"barrier_in_all_three_directions_without_size_correction_eV": 0.85, "energies_along_the_limiting_hop_without_size_correction_eV": [0.35, 0.46, 0.7, 0.86, 0.76, 0.5, 0.36], "limiting_hop_bows_by_Å": 0.2}}, "structure": {"cell": {"a": 8.495, "b": 4.147, "c": 6.13}, "sites": [["La", "4c", 0.1809, 0.25, 0.1169], ["Ge", "4c", 0.0359, 0.25, 0.6297]], "relaxed_in": "r²SCAN", "starting_structure": "a calculated one from the Materials Project"}, "ground_state": {"method": "r²SCAN", "program": "dft", "energy_above_hull_meV_per_atom": 14, "magnetic_order": "antiferromagnetic", "kind_of_order_is_decided_in_this_method": false}, "notes_on_the_results": {"notes": ["As the potential relaxes it in this supercell, without DFT, the interstitial can rest in several forms. Form A is a pair of Ge atoms 2.32 Å apart, in place of one on a site of Ge. Form B, which is 0.17 eV higher, is at (0.39, 0.25, 0.38), with 2 Ge at 2.60 Å and 4 La at 2.78 Å. Form C, which is 0.35 eV higher, is at (0.15, 0.75, 0.07), with 2 Ge at 2.52 to 2.63 Å and 4 La at 2.73 to 3.05 Å. Form D, which is 0.36 eV higher, is a pair of Ge atoms 2.35 Å apart, in place of one on a site of Ge.", "The path also needs 4 other kinds of hop, with lower saddles, which this calculation left to the potential.", "The barrier isn't corrected for the strain between the defect and its periodic copies, which is often worth 0.1 eV. The potential's correction, from a cell of 288 atoms (20.3 Å), wasn't applied, since not every form and saddle could be followed into that cell. With the larger cell's energies, the potential's own barrier would go from 0.85 to 0.91 eV. No elastic band was run there, and its forms and saddles were only relaxed again, so one of them may have turned into another.", "The supercell's net moment is 2.3 μB with the interstitial at rest, and 0.1 at the saddle. Each was started from one pattern of spins, and other states of the spins or orbitals, which weren't searched, could shift the barrier.", "On the potential's interstitial and saddle, r²SCAN found forces of 0.10 eV/Å (rms). Relaxing them in r²SCAN moved atoms by up to 0.29 Å. That took 1 step for the interstitial and 3 steps for the saddle.", "Of 39 candidate hops, the potential has a finished band for 24. The search dropped 13 of the 39 beforehand, for lying over about 5 eV halfway or for sliding to another resting place. With no correction for the cell's size, it has the limiting hop's top at 0.86 eV. The lowest hops that this calculation left to the potential are one from form B to form C, of 1.23 Å in the ac plane, with its top at 0.41 eV; one from form A to form B, in which 2 atoms move together, by 2.08 and 0.86 Å, at 0.42 eV; one from form A to form B, in which 2 atoms move together, by 2.21 and 0.86 Å, at 0.44 eV. Those with no finished band include one from form A to form A, in which 3 atoms move, by 2.10, 1.46 and 1.46 Å, whose roughly relaxed middle lies at 1.30 eV.", "The easiest path, which crosses the crystal along b, takes 0.53 eV, by a calculation that rests partly on structures which only the potential relaxed.", "In the supercell the potential has 0.44 eV for the saddle that limits its own easiest path, and on the same structures, with no atom moved, a second potential, MACE-MPA-0, has 0.39 eV.", "The remaining notes are on the crystal's structure and ground state.", "The crystal lies 14 meV per atom above another structure of this formula, a measured one (COD 7222537) in space group Cmcm.", "The magnetic order is undecided, since the lowest states are too close to rank with confidence. Only some starts reach its moments, and DFT often gives such a metal moments that the real one lacks, so this one's may not be real."]}, "run_times": {"this_property": ["The learned potential PET-OMat, relaxations and nudged elastic bands for an interstitial's hops, then single points of the smaller cell in MACE-MPA-0 (49 atoms, at least 24 paths, minima and saddles relaxed again with 289 atoms): 23 min on 16 vCPUs (AMD EPYC).", "The learned potential PET-OMat, finite-difference Hessian to precondition DFT's steps, 3 runs (49 atoms): 20 to 21 s each on 4 vCPUs, summing to 61 s.", "r²SCAN single point, 8 runs (49 atoms, 48 k-points, spin-polarised): 10 to 43 min each on 16 vCPUs, summing to 3.7 h.", "Together these used 66 vCPU-hours."]}}